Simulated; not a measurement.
{"formula": "Cs2LiInAs2", "space_group": "Ibam", "property": "refractive index and optical absorption", "method": {"name": "r²SCAN+rVV10 by independent particles, moved to HSE06's gap, without excitons, local fields, phonons or spin–orbit coupling", "program": "dft", "known_error": "In our tests on 54 crystals with direct gaps over 1.2 eV, it missed the refractive index measured below the gap by 3% on average, while Abbe numbers were about a quarter too high, and absorption near the edge was often only half the measured."}, "notes": ["The onsets share the error of HSE06's gap. In our tests on 150 semiconductors to which it gave 1 to 4 eV, HSE06 missed the measured gap by 0.3 eV on average, and was up to about 1 eV too narrow in ionic ones.", "The remaining notes are on the crystal's structure and ground state.", "The gap in r²SCAN+rVV10 is typically 20 to 30% too narrow, by our tests."], "caution": "Some of these results are doubtful; see the notes after them.", "structure": {"cell": {"a": 6.605, "b": 16.708, "c": 6.664}, "sites": [["Cs", "8j", 0.2334, 0.176, 0], ["Li", "4a", 0, 0, 0.25], ["In", "4b", 0.5, 0, 0.25], ["As", "8j", 0.2377, 0.4128, 0]], "relaxed_in": "r²SCAN+rVV10", "starting_structure": "a calculated one, made by putting other elements into a structure from the Materials Project or the Crystallography Open Database and relaxing it with the learned potential PET-OMat"}, "values": {"refractive_index_at_long_wavelengths": 2.7, "electronic_permittivity": 7.28, "refractive_index_at_589_nm": 3.22, "refractive_index_at_589_nm_by_polarisation": {"along a": 3.24, "along b": 2.99, "along c": 3.43}, "birefringence_at_long_wavelengths": 0.183, "birefringence_at_589_nm": 0.433, "abbe_number": null, "onset_of_direct_absorption_at_1_per_μm_eV": 1.95, "onset_above_band_gap_eV": 0.3, "onset_of_direct_absorption_at_10_per_μm_eV": 2.49, "direct_absorption_at_589_nm_per_μm": 2.7, "efficiency_of_an_ideal_solar_cell_0.5_μm_thick_by_direct_absorption_percent": 20.0}, "ground_state": {"method": "r²SCAN+rVV10", "program": "dft", "energy_above_hull_meV_per_atom": 8, "magnetic_order": "none"}, "notes_on_the_results": {"notes": ["Every transition is moved up by 0.36 eV, which makes the least direct gap 1.74 eV, as in HSE06. The band gap in HSE06 is 1.65 eV, and without phonons nothing is absorbed between the two.", "The transition across r²SCAN+rVV10's least direct gap, at Γ, is forbidden or nearly so: its Kane energy 2|p|²/m is under 0.01 eV. The first transition at that point whose mean Kane energy is 1 eV or more lies 0.17 eV higher.", "Some polarisation reaches 1 per μm at 1.93 eV, and at 2.38 eV all of them do, a spread of 0.46 eV. By axis, it is first reached at 1.93 eV along a, 2.38 eV along b and 1.94 eV along c.", "Up to 9 eV, the mean ε₂, smoothed by 0.1 eV, has a peak of 12 at 4.6 eV.", "Light of 589 nm lies above the direct gap, so the index there is the real part of a complex one, which we haven't tested and which can change fast with the wavelength. The mean index rises by 0.3007 from 656 to 486 nm, for an Abbe number of 7.4, which doesn't count, since the crystal absorbs at or near those wavelengths.", "Sunlight (AM1.5G) offers 23.9 mA/cm² above the band gap of 1.65 eV, of which a film 500 nm thick on a mirror, with no reflection at its front, absorbs 16.2 by direct transitions. With only the radiative loss of a perfect absorber with that gap, a film's efficiency would be 20.0%.", "Spin–orbit coupling, which is left out, narrows the band gap by 0.06 eV, and may move the onsets by as much.", "The remaining notes are on the crystal's structure and ground state.", "The crystal lies 8 meV per atom above another structure of this formula, one built by analogy with a form of K₂LiInAs₂, in space group Cmce."]}, "run_times": {"this_property": ["HSE06 single point with band energies (12 atoms, 48 k-points, bands at 3 k-points): 18 s on 16 vCPUs (AMD EPYC).", "r²SCAN+rVV10 single point with independent-particle optics (12 atoms, 72 k-points, 36-point k-mesh for the optics, 129 bands, k·p interpolation between the k-points): 2.3 min on 4 vCPUs (Intel Xeon).", "r²SCAN+rVV10 single point with independent-particle optics (12 atoms, 72 k-points, 1 k-point for the optics, 20 empty bands): 73 s on 4 vCPUs (Intel Xeon).", "Together these used 19 vCPU-minutes."]}}